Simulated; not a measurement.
{"formula": "KSmTe2", "space_group": "R-3m", "property": "infrared spectrum", "method": {"name": "r²SCAN+rVV10, from the harmonic vibrations at Γ and the Born charges, with the response to a field in r²SCAN", "program": "our DFT code", "known_error": "In our tests of r²SCAN on 200 measured infrared and Raman lines of 41 crystals, half of the frequencies were within 1.6% and nine in ten within 7%, soft ones worst, but no intensity was compared with a measurement; none of those tests used our PAW files with 4f in the core."}, "notes": ["By symmetry, the optical modes are A1g + Eg, seen in Raman spectra alone; and 2A2u + 2Eu, seen in infrared spectra alone.", "Only a few kinds of bond are examined in naming a mode's motion, so it may also stretch others.", "The lines are at their harmonic, transverse frequencies. Stability away from Γ wasn't calculated. Intensities are areas, averaged over directions and for a mole of the formula as it's written. A relative one has the largest as 100, and is null where symmetry forbids the line. Brackets give the direction of the field that is absorbed. Only the main shares of the kinetic energy are given.", "The values leave out spin–orbit coupling.", "The remaining notes are on the crystal's structure and ground state.", "Sm is calculated as trivalent, with its 4f electrons held in the core, so their moment and levels are left out. Its PAW file is pslibrary's, regenerated with an added f projector that was set by agreement with VASP.", "Sm's empty 4f level may really lie below the conduction band, and narrow the gap.", "The gap in r²SCAN+rVV10 is typically 20 to 30% too narrow, by our tests.", "With spin–orbit coupling a gap in r²SCAN+rVV10 is usually too narrow, so it needn't be nearer the real one than the gap without.", "The ground state's values with spin–orbit coupling are our DFT code's without it, plus the changes that VASP finds in r²SCAN, since our DFT code can't add it with our PAW files that hold 4f electrons in the core."], "caution": "The crystal's structure or ground state is in some doubt; see the notes after the results.", "structure": {"cell": {"a": 4.53, "c": 24.323}, "sites": [["K", "3a", 0, 0, 0], ["Sm", "3b", 0, 0, 0.5], ["Te", "6c", 0, 0, 0.2386]], "relaxed_in": "r²SCAN+rVV10", "starting_structure": "a calculated one from the Materials Project"}, "values": {"infrared_active_lines": 4, "strongest_line_cm-1": 114, "its_intensity_km_per_mol": 442, "total_intensity_km_per_mol": 697, "highest_polar_longitudinal_frequency_cm-1": 170, "lines": [{"frequency_cm-1": 92, "symmetry": "Eu (⊥ c)", "relative_intensity": 25, "raman_active": false, "kinetic_energy": "Sm 47%, K 46%"}, {"frequency_cm-1": 95, "symmetry": "Eg", "relative_intensity": null, "raman_active": true, "kinetic_energy": "Te 100%"}, {"frequency_cm-1": 114, "symmetry": "Eu (⊥ c)", "relative_intensity": 100, "raman_active": false, "kinetic_energy": "K 45%, Te 36%, Sm 19%"}, {"frequency_cm-1": 118, "symmetry": "A1g", "relative_intensity": null, "raman_active": true, "kinetic_energy": "Te 100%"}, {"frequency_cm-1": 134, "symmetry": "A2u (∥ c)", "relative_intensity": 31, "raman_active": false, "kinetic_energy": "K 72%, Te 24%"}, {"frequency_cm-1": 152, "symmetry": "A2u (∥ c)", "relative_intensity": 1, "raman_active": false, "kinetic_energy": "Sm 62%, K 19%, Te 19%", "motion": "stretches Sm–Te"}]}, "ground_state": {"method": "r²SCAN+rVV10", "program": "our DFT code", "energy_above_hull_meV_per_atom": 0, "magnetic_order_without_4f_moments": "none"}, "notes_on_the_results": {"notes": ["The Born charges, as means over directions and each element's atoms, are 1.25 for K, 3.61 for Sm and −2.43 for Te. A line's dipole needn't follow from the mean Born charges, since their principal values run from 0.99 to 1.77 for K, from 1.74 to 4.55 for Sm and from −2.77 to −1.76 for Te.", "The remaining notes are on the crystal's structure and ground state.", "The ground state's band edges weren't searched for again with spin–orbit coupling, so its gap with that may be too wide."]}, "run_times": {"this_property": ["Our DFT code, r²SCAN+rVV10 finite-difference Γ-point phonons with their ground state (4 atoms, 108 k-points): 99 s on 16 vCPUs (AMD EPYC).", "Our DFT code, r²SCAN DFPT permittivity and Born charges with their ground state (4 atoms, 108 k-points, 864-point k-mesh for the field's response in a reduced basis, 1,176-point k-mesh for the sum of the electric susceptibility): 3.9 min on 4 vCPUs (AMD EPYC).", "Together these used 42 vCPU-minutes."]}}